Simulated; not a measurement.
{"formula": "Ti4Cu3Zn2", "space_group": "C2/m", "property": "magnetic moments under pressure", "method": {"name": "r²SCAN, from cells of slightly less and more volume with the shape and atoms relaxed, at 0 K", "program": "dft", "known_error": "In our tests of r²SCAN on three strongly magnetic metals, the net moment's fall with pressure was within 12% of the measured one in two of them, but three times too small in YFe₂, and in 29 crystals whose d ln m/d ln V was 1 or more, another meta-GGA found no magnetic order in half, and typically differed by a factor of two in the rest."}, "notes": ["The remaining notes are on the crystal's structure and ground state.", "r²SCAN can give a metal moments that are too large, or that the real one lacks, and can choose the wrong order."], "values": {"log_moment_slope_with_log_volume": 1.23, "hydrostatic_bulk_modulus_GPa": 124}, "structure": {"cell": {"a": 8.651, "b": 4.024, "c": 7.971, "beta": 110.92}, "sites": [["Ti", "4i", 0.0236, 0, 0.3378], ["Ti", "4i", 0.341, 0, 0.1093], ["Cu", "2a", 0, 0, 0], ["Cu", "4i", 0.3457, 0, 0.448], ["Zn", "4i", 0.3083, 0, 0.7542]], "relaxed_in": "r²SCAN", "starting_structure": "a calculated one from the Alexandria database"}, "ground_state": {"method": "r²SCAN", "program": "dft", "energy_above_hull_meV_per_atom": 63, "magnetic_order": "antiferromagnetic"}, "notes_on_the_results": {"notes": ["With 2% less and more volume (steps of 0.02 in ln V), and the shape and atoms relaxed, in the same magnetic order, the pressure changes by +2.60 and −2.38 GPa, which is a bulk modulus of 124 GPa. Each 1% of volume changes a by 0.30%, b by 0.36% and c by 0.32%, and the angles too.", "The integral of the spin density's size, which is 0.45 μB per atom, changes by −2.44% when squeezed and by +2.48% when stretched, so d ln m/d ln V is 1.23."]}, "run_times": {"this_property": ["r²SCAN relaxation in a fixed cell, 9 runs (18 atoms, 400 k-points, spin-polarised): from 1.7 min (3 steps) to 4.0 min (4 steps) on 16 vCPUs (Intel Xeon), summing to 22 min."]}}